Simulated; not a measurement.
{"formula": "Na3LiWO5", "space_group": "P-1", "property": "lattice thermal conductivity", "of": {"temperature_K": 300}, "method": {"name": "the phonons' Boltzmann equation with three-phonon, four-phonon and isotope scattering, and wave-like tunnelling between branches, on forces from r²SCAN", "program": "The DFT code, phono3py 4.13 and FourPhonon 1.3, with our own scripts for the force constants", "known_error": "In our test of r²SCAN near 300 K on 44 crystals that are bonded in three dimensions, it lay typically 13% above single crystals' measured values and 50% above polycrystals', and one in ten was off by a factor of 2."}, "notes": ["The crystal is taken as perfectly ordered, and any mixing of its elements on one kind of site, as in a solid solution, would usually lower the conductivity, and greatly if their masses differ widely.", "The conductivity is a mean over directions, for the perfect lattice as it is at 0 K, whether or not that survives to this temperature.", "The force constants were fitted to the forces in 142 randomly displaced supercells, with Born charges found by perturbation theory with r²SCAN.", "The strongest bonds set the cubic forces' share, which says little of a loosely held atom.", "The carriers' medians are weighted by the heat that each mode carries, and that of the free path needn't be the product of the other two. These medians follow whichever modes still carry the heat, so more scattering can raise them.", "Branches are counted from the lowest at each wavevector.", "The phonons' mesh has 441 wavevectors, and a listed mode's share of the heat is that of all its equivalent wavevectors together. The modes nearest Γ also stand for the longer waves that the mesh misses, so their shares, and those of the lowest frequencies, depend on the mesh.", "Tunnelling between branches is in the conductivity, and is left out of the shares of the heat and of the medians.", "Wavevectors q are in the reciprocal axes of the conventional cell.", "The values leave out spin–orbit coupling.", "The remaining notes are on the crystal's structure and ground state.", "In a wide-gap oxide of Ti, V, Nb, Ta, Mo or W, the gap in r²SCAN is typically 0 to 15% below the measured edge of absorption, by our tests."], "structure": {"cell": {"a": 5.612, "b": 5.996, "c": 7.48, "alpha": 76.5, "beta": 71.82, "gamma": 73.55}, "sites": [["Na", "2i", 0.019, 0.2466, 0.4896], ["Na", "2i", 0.174, 0.0541, 0.1143], ["Na", "2i", 0.2009, 0.5477, 0.0995], ["Li", "2i", 0.3901, 0.8574, 0.6556], ["W", "2i", 0.4007, 0.3392, 0.7077], ["O", "2i", 0.1472, 0.1676, 0.772], ["O", "2i", 0.1518, 0.6201, 0.7749], ["O", "2i", 0.3455, 0.9202, 0.3931], ["O", "2i", 0.3492, 0.4496, 0.4236], ["O", "2i", 0.4879, 0.2686, 0.9325]], "relaxed_in": "r²SCAN", "starting_structure": "a calculated one from the Materials Project"}, "values": {"conductivity_W_per_m_K": 2.5, "conductivity_by_axis_W_per_m_K": {"a": 2.8, "b": 2.6, "c": 2.1}, "principal_conductivities_W_per_m_K": [2.0, 2.6, 3.0], "isotopically_pure_conductivity_W_per_m_K": 2.5, "conductivity_in_100_nm_grains_W_per_m_K": 2.0, "conductivity_by_axis_within_one_100_nm_grain_W_per_m_K": {"a": 2.2, "b": 2.2, "c": 1.6}, "frequency_below_which_heat_is_carried_in_100_nm_grains_cm-1": {"50%": 63, "90%": 264}, "percent_of_heat_by_the_lowest_three_branches_in_100_nm_grains": 68, "lattice_thermal_diffusivity_mm2_per_s": 0.89, "isochoric_heat_capacity_MJ_per_m3_K": 2.87, "heat_carriers": {"median_free_path_nm": 19, "median_speed_km_per_s": 2.9, "median_lifetime_ps": 6.4, "percent_of_heat_capacity_that_carries_half_the_heat": 0.48}, "frequency_below_which_heat_is_carried_cm-1": {"50%": 52, "90%": 215}, "percent_of_heat_by_frequency_cm-1": {"0 to 50": 47, "50 to 100": 33, "100 to 150": 5, "150 to 200": 3, "200 to 250": 3, "250 to 300": 2, "300 to 350": 1, "350 to 400": 1, "over 400": 4}, "percent_of_heat_by_branch": {"1": 22, "2": 27, "3": 26, "4": 8, "5": 2, "6": 0, "7 to 60": 15}, "modes_that_carry_the_most_heat": [{"branch": 3, "at": "q = (0, 0, 1/7)", "equivalent_wavevectors": 2, "frequency_cm-1": 33, "speed_km_per_s": 5.2, "lifetime_ps": 25, "percent_of_heat": 4.3}, {"branch": 3, "at": "q = (1/9, 0, 0)", "equivalent_wavevectors": 2, "frequency_cm-1": 43, "speed_km_per_s": 5.8, "lifetime_ps": 18, "percent_of_heat": 4.1}, {"branch": 3, "at": "q = (1/9, 0, 1/7)", "equivalent_wavevectors": 2, "frequency_cm-1": 40, "speed_km_per_s": 5.2, "lifetime_ps": 18, "percent_of_heat": 3.2}, {"branch": 2, "at": "q = (0, 0, 1/7)", "equivalent_wavevectors": 2, "frequency_cm-1": 22, "speed_km_per_s": 3.2, "lifetime_ps": 35, "percent_of_heat": 2.3}, {"branch": 2, "at": "q = (1/9, 1/7, 0)", "equivalent_wavevectors": 2, "frequency_cm-1": 35, "speed_km_per_s": 3.4, "lifetime_ps": 24, "percent_of_heat": 2.0}, {"branch": 3, "at": "q = (0, 1/7, 0)", "equivalent_wavevectors": 2, "frequency_cm-1": 46, "speed_km_per_s": 5.2, "lifetime_ps": 9.0, "percent_of_heat": 2.0}, {"branch": 1, "at": "q = (1/9, 0, 0)", "equivalent_wavevectors": 2, "frequency_cm-1": 23, "speed_km_per_s": 3.3, "lifetime_ps": 26, "percent_of_heat": 1.9}, {"branch": 1, "at": "q = (1/9, 1/7, 0)", "equivalent_wavevectors": 2, "frequency_cm-1": 31, "speed_km_per_s": 3.0, "lifetime_ps": 28, "percent_of_heat": 1.9}], "heat_capacity_weighted_anharmonic_linewidth_percent_of_frequency": 3.6, "cubic_forces_at_classical_thermal_displacements_percent_of_harmonic": 18, "four_phonon_percent_of_heat_carrying_phonons_scattering": 8, "tunnelling_percent_of_conductivity": 18}, "ground_state": {"method": "r²SCAN", "program": "dft", "energy_above_hull_meV_per_atom": 0, "magnetic_order": "none"}, "notes_on_the_results": {"notes": ["The direction of the lowest principal value lies 15° from c.", "The conductivity would be 8% higher without four-phonon scattering, and unchanged in the relaxation-time approximation.", "Our own correction for the longest sound waves, which phono3py's mesh samples poorly, gives 14% of the conductivity.", "The grains' walls are taken to scatter every phonon. The conductivity in grains includes 0.47 W/(m K) of tunnelling, which was calculated again with the walls' scattering added to the modes' widths. The values by axis within one grain include tunnelling.", "Tunnelling isn't calculated again for the mean values without four-phonon scattering and with one isotope of each element, but is held at 0.46 W/(m K).", "By the fitted force constants, the lowest optical mode at Γ is 77 cm⁻¹, with 86% of its kinetic energy on W; and the lowest mode of the waves that double the cell, at q = (0, 0, 1/2), is 49 cm⁻¹, with 59% of its kinetic energy on W, 24% on O and 14% on Na. A mode can be low because its atoms are heavy, so these shares needn't show which atom is held most loosely.", "A separate calculation of its harmonic spectrum, by frozen waves, found no imaginary mode at its own wavevectors."]}, "run_times": {"this_property": ["Drawing of randomly displaced supercells: 5 s on 4 vCPUs (Intel Xeon).", "r²SCAN single point, 46 runs: from 10 s (60 atoms, 4 k-points) to 56 s (100 atoms, 2×2×2 k-mesh) on 4 vCPUs, summing to 18 min.", "r²SCAN single point, 100 runs: from 4 s (60 atoms, 2×2×2 k-mesh) to 22 s (100 atoms, 2×2×2 k-mesh) on 16 vCPUs (AMD EPYC), summing to 19 min.", "r²SCAN DFPT permittivity and Born charges with their ground state (20 atoms, 48 k-points, further k-points of its own for the field's response): 51 s on 4 vCPUs (Intel Xeon 6975P-C).", "phono3py and FourPhonon, phonon Boltzmann transport with three-phonon scattering and randomly sampled four-phonon processes, after a fit of force constants to given forces (20 atoms, 441 three-phonon q-points): 19 min on 16 vCPUs (AMD EPYC).", "Together these used 11 vCPU-hours."]}}